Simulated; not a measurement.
{"formula": "Tl3Pu2VS6", "space_group": "C2/m", "property": "plasma frequency and Fermi velocity", "method": {"name": "r²SCAN", "program": "The DFT code and BoltzTraP2 26.3.1", "known_error": "In our tests on 28 metals, its plasma frequencies missed the measured ones by 13% in the median and were mostly too high, most of all in the magnets Fe and FeSn, at 1.7 and 2.6 times the measured."}, "notes": ["BoltzTraP2 interpolated the bands from 4172 irreducible k-points. The sums over the Fermi surface are at 300 K, without spin–orbit coupling. The plasma frequency is Drude's, unscreened. All electrons are taken to have one mean free path λ, which isn't calculated. Correlations that make electrons heavier are left out.", "In reality an actinide's 5f bands are much changed by spin–orbit coupling and by correlation, which are left out, so these figures are only a rough guide wherever those bands reach the Fermi level.", "These are the figures of the magnetic order that is given, and can change much with that order.", "The remaining notes are on the crystal's structure and ground state.", "A partly filled 5f shell has several states in r²SCAN, and a calculation can end in one that is up to 0.1 eV per atom above the lowest, with another gap and another ranking of the magnetic orders.", "r²SCAN puts the filled 5f levels of plutonium too high and the empty ones too low, which can close a gap, and then makes its magnetic order unreliable.", "r²SCAN can give a metal moments that are too large, or that the real one lacks, and can choose the wrong order."], "caution": "Some of these results are doubtful; see the notes after them.", "structure": {"cell": {"a": 6.843, "b": 11.877, "c": 7.784, "beta": 107.45}, "sites": [["Tl", "2a", 0, 0, 0], ["Tl", "4g", 0, 0.3283, 0], ["Pu", "4h", 0, 0.1656, 0.5], ["V", "2d", 0, 0.5, 0.5], ["S", "4i", 0.2555, 0, 0.7023], ["S", "8j", 0.2167, 0.3479, 0.6883]], "relaxed_in": "r²SCAN", "starting_structure": "a calculated one from the Alexandria database"}, "values": {"plasma_frequency_eV": 0.58, "rms_fermi_velocity_1e5_m_per_s": 1.78, "resistivity_times_mean_free_path_1e-16_ohm_m2": 280, "lowest_plasma_frequency_eV": 0.22, "highest_plasma_frequency_eV": 0.88, "resistivity_times_mean_free_path_along_best_axis_1e-16_ohm_m2": 132, "resistivity_times_mean_free_path_along_worst_axis_1e-16_ohm_m2": null, "spin_polarisation_of_current_percent": 100}, "ground_state": {"method": "r²SCAN", "program": "dft", "energy_above_hull_meV_per_atom": 43, "magnetic_order": "ferromagnetic", "kind_of_order_is_decided_in_this_method": false}, "notes_on_the_results": {"notes": ["The plasma frequency is 0.88 eV along b, 0.42 at 18° from [101] and 0.22 at 10° from [10−1], with a root mean square of 0.58.", "The resistivity times λ is 132 × 10⁻¹⁶ Ω m² along b, 425 at 20° from [101] and 1300 at 12° from [10−1], with a harmonic mean of 280. A product of over 999 isn't given as a value, since it is only rough, and the k-mesh's noise can make it far too low.", "The mean plasma frequency is 0.58 eV for the majority spin and 0.00 eV for the minority spin, which add in squares. In these sums the two spins have 0.10 and 0.00 states per eV and atom. With one relaxation time, the current's spin polarisation is 100%, in favour of the majority spin.", "In this method it has few carriers, whose number rests on a slight overlap of the bands, so these figures are only rough.", "The remaining notes are on the crystal's structure and ground state.", "The ground state's moments on plutonium are the spins alone, without the orbital moments that spin–orbit coupling brings. The real moments on plutonium, and their order, may be quite different, or they may vanish.", "The magnetic order is undecided, since the lowest states are too close to rank with confidence.", "The ground state's bands, in r²SCAN, touch or overlap only slightly, and that functional can close a real gap.", "Spin–orbit coupling takes the ground state's density of states at the Fermi level from 0.12 to 0.44 per eV per atom."]}, "run_times": {"this_property": ["r²SCAN single point with band energies, 17 runs (12 atoms, 360 k-points, spin-polarised): from 3.0 min (bands at 596 k-points) to 10 min (bands at 510 k-points) on 16 vCPUs (Intel Xeon), summing to 87 min.", "BoltzTraP2, band interpolation and Boltzmann transport, 4 runs (12 atoms, 9 bands): from 3 s (77 irreducible k-points) to 13 s (1,530 irreducible k-points) on 4 vCPUs (Intel Xeon), summing to 23 s.", "BoltzTraP2, band interpolation and Boltzmann transport (12 atoms, 9 bands, 4,172 irreducible k-points): 39 s on 32 vCPUs (AMD EPYC).", "Together these used 24 vCPU-hours."]}}